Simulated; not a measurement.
{"formula": "Cs2AgCu2F7", "space_group": "I4/mmm", "property": "band gap", "method": {"name": "HSE06, without phonons or spin–orbit coupling", "program": "dft", "known_error": "In our tests on 44 magnetic insulators of 3d metals, HSE06 missed the measured gap, mostly an edge of absorption, by 0.7 eV on average, and was usually too wide."}, "notes": ["Excitations within a partly filled d shell can absorb light far below this gap.", "Coordinates of k are in the reciprocal axes of the conventional cell.", "The remaining notes are on the crystal's structure and ground state.", "Without a U, r²SCAN can turn an insulating oxide or halide with moments into a metal.", "r²SCAN can give a metal moments that are too large, or that the real one lacks, and can choose the wrong order."], "caution": "The crystal's structure or ground state is in some doubt; see the notes after the results.", "structure": {"cell": {"a": 4.197, "c": 21.759}, "sites": [["Cs", "4e", 0, 0, 0.1798], ["Ag", "2a", 0, 0, 0], ["Cu", "4e", 0, 0, 0.4142], ["F", "2b", 0, 0, 0.5], ["F", "4e", 0, 0, 0.3265], ["F", "8g", 0, 0.5, 0.0821]], "relaxed_in": "r²SCAN", "starting_structure": "a calculated one from the Alexandria database"}, "values": {"band_gap_eV": 2.9, "gap_type": "indirect", "valence_top_at": "zone-boundary point k = (0.5, 0.5, 0.5)", "conduction_bottom_at": "zone-boundary point k = (0, 0, 1)", "least_direct_gap_eV": 3.94, "least_direct_gap_at": "zone-boundary point k = (0.5, 0.5, 0)", "sizes_of_the_largest_moments_within_atomic_spheres_μB": {"Cu": 0.83}}, "ground_state": {"method": "r²SCAN", "program": "dft", "energy_above_hull_meV_per_atom": 61, "band_gap_eV": 0.0, "magnetic_order": "antiferromagnetic"}, "notes_on_the_results": {"notes": ["The structure was relaxed as a metal's, since r²SCAN leaves it no gap.", "The remaining notes are on the crystal's structure and ground state.", "The Cu ions lie on a symmetry axis and, by a rough count from the net moment, may have their d level partly filled, and no run started from a Jahn–Teller distortion that alternates from ion to ion. So r²SCAN could have missed a gap that needs such a distortion, or an order of the orbitals or charges."]}, "run_times": {"this_property": ["HSE06 single point with band energies (12 atoms, 147 k-points, bands at 3 k-points, spin-polarised): 2.1 min on 16 vCPUs (Intel Xeon)."]}}